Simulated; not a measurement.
{"formula": "MnIn5Br8", "space_group": "R3m", "property": "magnetic ground state among collinear orders", "method": {"name": "r²SCAN+U+rVV10 (U = 1.7 eV on Mn)", "program": "dft", "known_error": "On oxides and halides with a U in our tests, it told rightly whether a magnet has a net moment or is an antiferromagnet in 158 of 184, missed measured ordered moments by 0.3 μB on average, and gave an order to 10 of 11 that really have none. Its competing phases and elements may have used any of our builds. Put on one zero, their energies agreed within 0.13 meV per atom in nine of ten, but about one magnetic run in fifty ended in another state."}, "notes": ["The moments are spins alone, and a site's is that within a sphere whose radius is about 0.4 of its atom's shortest bond.", "A label such as In1 counts that element's sites, in the structure's order.", "In our tests on five chlorides and bromides, the gap in r²SCAN with a U was up to 1.5 eV too narrow."], "caution": "Some of these results are doubtful; see the notes after them.", "structure": {"cell": {"a": 9.408, "c": 19.107}, "sites": [["Mn", "3a", 0, 0, 0], ["In", "3a", 0, 0, 0.2132], ["In", "3a", 0, 0, 0.6419], ["In", "9b", 0.1612, 0.8388, 0.4506], ["Br", "3a", 0, 0, 0.3552], ["Br", "3a", 0, 0, 0.8691], ["Br", "9b", 0.1733, 0.8267, 0.2197], ["Br", "9b", 0.1902, 0.8098, 0.7133]], "relaxed_in": "r²SCAN+U+rVV10 (U = 1.7 eV on Mn)", "starting_structure": "a calculated one from the Alexandria database"}, "values": {"magnetic_order": "ferromagnetic", "kind_of_order_is_decided_in_this_method": true, "net_moment_μB_per_formula_unit": 4.0, "magnetisation_T": 0.095, "site_moments_μB": {"Mn": 4.39, "In1": -0.22, "In2": -0.05, "Br3": -0.08, "Br1": -0.03}, "list_of_orders": [{"order": "parallel spins", "energy_meV_per_magnetic_atom": 0}, {"order": "spins opposed in 1/6 of the Mn–Mn pairs at 8.37 Å", "energy_meV_per_magnetic_atom": 8.5}, {"order": "spins opposed in all of the Mn–Mn pairs at 8.37 Å", "energy_meV_per_magnetic_atom": 12.0}, {"order": "spins opposed in 2/3 of the Mn–Mn pairs at 8.37 Å", "energy_meV_per_magnetic_atom": 13.1}]}, "ground_state": {"method": "r²SCAN+U+rVV10", "program": "dft", "energy_above_hull_meV_per_atom": 131}, "notes_on_the_results": {"notes": ["By their coarse meshes of k-points, the list's energies can be several meV off.", "The crystal's relaxation moved far from the starting structure.", "The crystal's relaxation began in space group F-43m with 14 atoms in the primitive cell, and didn't keep that symmetry.", "This is the lowest state found from five collinear starts. The list's distances and energies, per Mn, are from rougher runs with fewer k-points, on the structure relaxed from parallel spins. With the two compared states relaxed and with the full k-points, the best other state of short period (spins opposed in all of the pairs at 8.37 Å) lies 12.5 meV per Mn higher. An order that turns over less often, as with two layers up and two down, or unevenly, as with one spin in four, lies closer to parallel spins, at +8.5 meV per Mn in the rougher runs, but isn't counted as the best other state. The list leaves out further states, from +17.1 up.", "The electrons with a U may settle in several states, and this is the lowest that a search found in this cell."]}}